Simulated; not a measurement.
{"formula": "Ca2Ni4Ge3Sb", "space_group": "P-4m2", "property": "relaxed structure and formation energy", "method": {"name": "r²SCAN", "program": "dft", "known_error": "On alloys and other crystals with few anions or none in our tests, it missed measured formation enthalpies by 0.05 eV per atom and volumes by 1.5% on average. Its competing phases and elements may have used any of our builds. Put on one zero, their energies agreed within 0.13 meV per atom in nine of ten, but about one magnetic run in fifty ended in another state."}, "notes": ["A learned potential took the relaxation's first steps, and DFT finished it. No distortion of lower symmetry was looked for, except any that an order of spins or orbitals brings, so the crystal may be unstable against one.", "The values with spin–orbit coupling rest on a further run, with no atom moved. All the others leave it out.", "The hull is built from a list of measured and predicted phases of these elements, in the same method. Most of those were relaxed by a learned potential and then loosely by DFT, which in a few left the potential's cell as it was.", "In our tests the cohesive energies of 22 transition metals missed by 0.4 eV per atom on average, and a compound carries its elements' errors in proportion.", "The states at the Fermi level are averaged over about 0.1 eV.", "A label such as Ni1 counts that element's sites, in the structure's order.", "Our list of phases has no other structure of this formula, so none was compared."], "values": {"formation_energy_eV_per_atom": -0.503, "energy_above_hull_meV_per_atom": 82, "cohesive_energy_eV_per_atom": 4.2, "band_gap_eV": 0.0, "states_at_fermi_level_per_eV_per_atom": 0.5, "unenhanced_sommerfeld_coefficient_mJ_per_K2_per_mol_of_atoms": 1.17, "density_g_per_cm3": 6.39, "volume_Å3_per_atom": 17.01, "magnetic_order": "none", "formation_energy_with_spin_orbit_eV_per_atom": -0.502, "band_gap_with_spin_orbit_eV": 0.0, "states_at_fermi_level_with_spin_orbit_per_eV_per_atom": 0.5, "dimensions_of_bonding": 3, "is_polar": false, "nearest_neighbours_Å": {"Ni–Ge": 2.37, "Ni–Sb": 2.48, "Ca–Ni": 3.13}, "neighbours": {"Ca": "8 Ni (4 at 3.13 and 4 at 3.19 Å), 6 Ge (4 at 3.18 and 2 at 3.29 Å) and 2 Sb at 3.29 Å [1 more Ge at 3.48 Å]", "Ni1 and Ni2": "4 Ge at 2.39 Å, 4 Ni at 2.96 Å and 4 Ca at 3.13 Å", "Ni3": "3 Ge (1 at 2.37 and 2 at 2.48 Å), 2 Sb at 2.48 Å and 4 Ca at 3.19 Å", "Ge1": "4 Ni at 2.48 Å, 4 Sb at 2.96 Å and 4 Ca at 3.29 Å [distorted cuboctahedron]", "Ge2": "5 Ni (1 at 2.37 and 4 at 2.39 Å) and 4 Ca at 3.18 Å [1 more Ca at 3.48 Å]", "Sb": "4 Ni at 2.48 Å, 4 Ge at 2.96 Å and 4 Ca at 3.29 Å [distorted cuboctahedron]"}, "shortest_distances_of_other_pairs_Å": {"Ge–Ge": 3.75}, "lowest_mixture_of_other_formulas": [{"formula": "CaNi2Ge2", "space_group": "I4/mmm", "share_of_atoms": 0.333, "formation_energy_eV_per_atom": -0.557, "structure_is_from": "the Materials Project"}, {"formula": "Ni5Ge3", "space_group": "C2/c", "share_of_atoms": 0.267, "formation_energy_eV_per_atom": -0.27, "structure_is_from": "the Materials Project"}, {"formula": "Ca4Sb3", "space_group": "Pbam", "share_of_atoms": 0.233, "formation_energy_eV_per_atom": -1.208, "structure_is_by_analogy": true}, {"formula": "Ni3Ge2", "space_group": "Pnma", "share_of_atoms": 0.167, "formation_energy_eV_per_atom": -0.271, "structure_is_by_analogy": true}], "energy_above_that_mixture_meV_per_atom": 82}, "structure": {"cell": {"a": 4.18, "c": 9.737}, "sites": [["Ca", "2g", 0, 0.5, 0.2389], ["Ni", "1a", 0, 0, 0], ["Ni", "1b", 0.5, 0.5, 0], ["Ni", "2g", 0, 0.5, 0.6379], ["Ge", "1c", 0.5, 0.5, 0.5], ["Ge", "2g", 0, 0.5, 0.8818], ["Sb", "1d", 0, 0, 0.5]], "relaxed_in": "r²SCAN", "before_relaxation": {"source": "a calculated one from the Alexandria database", "space_group": "P-4m2", "cell": {"a": 4.207, "c": 9.899}, "sites": [["Ca", "2g", 0, 0.5, 0.2378], ["Ni", "1a", 0, 0, 0], ["Ni", "1b", 0.5, 0.5, 0], ["Ni", "2g", 0, 0.5, 0.6407], ["Ge", "1c", 0.5, 0.5, 0.5], ["Ge", "2g", 0, 0.5, 0.8819], ["Sb", "1d", 0, 0, 0.5]]}}, "notes_on_the_results": {"notes": ["The formation energy is relative to fcc Ca, ferromagnetic fcc Ni, diamond Ge and rhombohedral Sb.", "No lower state came from starting with parallel or opposed spins. The first, coarse run had moments, which died in the relaxation."]}, "run_times": {"relaxation_and_ground_state": ["The learned potential PET-OMat, first guess at the structure, which DFT may not use (10 atoms): 9 s on 4 vCPUs (Intel Xeon).", "r²SCAN single point, 10 runs: from 11 s (10 atoms, 196 k-points, light settings) to 54 s (20 atoms, 98 k-points, spin-polarised, light settings) on 4 vCPUs (AMD EPYC), summing to 3.8 min.", "r²SCAN single point, 2 runs (20 atoms, spin-polarised, light settings): 23 s (108 k-points) and 30 s (128 k-points) on 16 vCPUs (AMD EPYC).", "r²SCAN relaxation, 2 runs (10 atoms, 256 k-points, spin-polarised, 5 steps): 18 to 21 s each on 16 vCPUs (AMD EPYC).", "r²SCAN single point with band energies (10 atoms, 256 k-points, bands at 144 k-points): 14 s on 16 vCPUs (AMD EPYC).", "r²SCAN single point with density of states (10 atoms, 147 k-points, 1,176-point k-mesh for the density of states): 31 s on 4 vCPUs (AMD EPYC).", "r²SCAN+SOC single point with density of states (10 atoms, 147 k-points, 1,176-point k-mesh for the density of states): 39 s on 16 vCPUs (AMD EPYC).", "Together these used 56 vCPU-minutes."]}}